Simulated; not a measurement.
{"material": "amorphous SiO₂/largely crystalline HfO₂ with an oxide layer of Lu", "family": "dipole layers between amorphous silica and largely crystalline hafnia", "design": {"dopant": "Lu", "codopant": null, "share": 50}, "added_cations_1e14_per_cm2": {"Lu": 7.26}, "method": "Learned potentials made this structure. NEP89 quenched the two films, and PET-MAD relaxed them, and then, with every mass set to 25 u, melted the middle of the stack at 5000 K, held it at 3200 K for 4.5 ps, cooled it to 1400 K in 9 ps and then to 100 K, and relaxed it. r²SCAN at 500 eV (PAW, Γ point, dipole correction) then relaxed it for up to 12 steps, towards 0.12 eV/Å. Atoms tagged 0 stayed where the potentials put them, and those tagged 2 moved as one body. The undoped stacks' and crystalline oxides' values were calculated beforehand in the DFT code, with the same PAW files. A threshold shift is the vacuum step of a blank, which is the same stack with a layer of HfO₂, less this stack's.", "check_against_measurements": "This method missed its check: for six elements, differences between mean shifts were 0.32 V off, where 0.25 was allowed and predicting no change gives 0.44. That supports a large change's direction, and not its size. The other quantities are unchecked. No measured shift was compared for Lu.", "limits": "There is no silicon channel, gate metal or fixed charge, and the layer was put at the interface by hand. The potentials have no explicit long-range electrostatics. PET-MAD's energies favour large dipoles more than r²SCAN's do, so it probably exaggerates differences between layers. The slab's free faces can set its gap. The melt's height is fixed by an assumed volume for each oxide, which the added thickness mostly repeats.", "note": "This is one small glass. Its step scatters from glass to glass by 0.6 to 1.2 V, depending on the layer, so only the mean of many is a prediction. A state's shares are as the DFT code divides it among the atoms, and another division would give other shares.", "zero_of_the_shifts": "The blank only adds HfO₂ to HfO₂, which should shift nothing, yet its vacuum step lies 0.26 ± 0.05 V from that of the stack with no layer, for an unknown cause. So the zero of these shifts is unsure by about that much, and those from the blank were mostly more negative than the measured ones. This layer's mean shift is negative from the blank and positive from the stack with no layer, so the calculation doesn't show which way it moves a threshold.", "threshold_shift_of_all_cells_V": {"mean": -0.252, "standard_error": 0.076, "cells": 128, "mean_from_the_stack_with_no_layer": 0.013}, "r2SCAN": {"vacuum_step_hafnia_less_silica_eV": 0.205, "slab_gap_eV": 3.774, "highest_filled_state_shares": {"Si": 0.0, "O": 0.92, "Hf": 0.05, "Lu": 0.03}, "lowest_empty_state_shares": {"Si": 0.3, "O": 0.69, "Hf": 0.0, "Lu": 0.01}, "threshold_shift_V": -1.453, "largest_force_left_eV_per_angstrom": 0.101, "dopants": {"Lu": {"effective_coordination_number": 5.53, "oxygen_bond_angstrom": 2.209, "share_of_its_oxygens_on_Si": 0.29, "share_of_its_oxygens_on_Hf": 0.75}}, "Si_O_Si_bridges": 43, "oxygens_on_one_Si": 10, "O_O_bonds": 0}, "structure_from_the_learned_potentials": {"cell_angstrom": [10.5, 10.5, 29.0], "elements": "Si O O O O O O Si O Si O O Si O Si Si O O O O O O O Si O Si Si Si O Si O O Si O Si O O O Si Si O O O O O O Si Si O O O O O O Si Si O O O O O Si Si O O O O Si O Si O Si Hf O O Hf O O Hf Hf Hf O O Hf O O Hf O O O O O O Hf Hf O O Hf O O O O O O O O Hf O O Hf O O Hf Hf O O Hf O O O O O O Hf O Hf O O O Hf O O O Hf Hf Hf Hf O O O O O Hf Hf O Lu Lu Lu Lu O O Lu O O O O Lu Lu O O O O Lu O", "tags": "11101010101011101001100101010110001111101001011000011100110100110100000121111222111222112121221211121112111222122122121122212111121221212121222211111111111111111111", "positions_angstrom": [[8.326, 5.024, 15.949], [2.001, 10.33, 11.457], [9.692, 5.937, 15.923], [4.388, 4.452, 6.173], [2.846, 7.84, 11.87], [7.135, 4.186, 6.106], [2.38, 2.478, 11.899], [8.097, 5.47, 6.481], [8.881, 3.522, 15.581], [2.338, 1.19, 5.917], [6.252, 1.103, 9.928], [5.652, 2.505, 7.55], [5.626, 7.511, 9.745], [7.034, 6.703, 9.913], [9.016, 4.601, 11.687], [0.326, 8.301, 8.542], [8.402, 8.7, 12.065], [5.387, 7.601, 8.15], [7.51, 8.94, 7.084], [6.711, 0.042, 12.301], [4.608, 6.03, 15.9], [2.685, 3.723, 7.885], [7.8, 0.941, 7.674], [1.545, 3.706, 11.115], [9.202, 10.196, 5.528], [5.766, 0.007, 11.037], [0.176, 9.542, 5.86], [3.467, 6.298, 11.647], [9.549, 5.746, 5.78], [2.969, 1.129, 11.166], [9.27, 6.224, 11.614], [5.148, 8.707, 5.889], [6.307, 1.23, 8.322], [0.181, 9.492, 7.474], [1.712, 8.755, 11.103], [4.182, 5.91, 13.046], [9.598, 8.121, 9.633], [4.505, 6.565, 10.445], [7.366, 5.25, 9.224], [5.132, 10.328, 6.145], [8.024, 4.32, 10.383], [1.743, 5.409, 5.945], [5.978, 4.854, 8.387], [2.429, 5.094, 11.2], [0.517, 6.892, 7.752], [3.277, 1.529, 9.629], [3.905, 5.335, 14.554], [0.481, 6.482, 6.178], [0.49, 7.967, 5.392], [2.345, 2.781, 5.46], [3.814, 0.568, 5.6], [5.615, 9.0, 10.424], [1.646, 8.562, 9.499], [0.072, 3.957, 11.681], [2.765, 4.144, 6.315], [6.256, 7.944, 6.82], [8.495, 3.826, 12.954], [8.084, 4.542, 17.53], [8.501, 5.274, 8.057], [4.353, 0.516, 11.749], [6.557, 0.323, 5.482], [7.849, 10.387, 6.413], [7.845, 9.776, 13.166], [0.379, 8.302, 11.85], [1.267, 0.123, 5.288], [1.208, 2.989, 9.68], [5.297, 0.058, 7.771], [2.272, 2.344, 8.63], [1.971, 1.234, 7.501], [5.749, 4.013, 6.996], [7.004, 6.656, 6.201], [9.451, 7.79, 11.257], [9.913, 2.28, 23.277], [6.362, 9.623, 17.155], [7.267, 3.824, 19.997], [1.175, 5.775, 19.274], [8.83, 9.42, 18.907], [3.515, 4.029, 23.704], [2.073, 7.528, 22.182], [4.664, 5.777, 23.27], [2.167, 2.532, 18.724], [4.223, 3.796, 14.729], [1.825, 8.634, 15.254], [9.911, 5.779, 23.286], [5.913, 5.778, 21.685], [5.955, 0.527, 23.651], [9.285, 2.686, 17.559], [2.582, 3.613, 16.932], [8.764, 7.53, 23.712], [1.873, 4.073, 20.081], [8.767, 0.536, 23.712], [2.111, 0.521, 20.05], [8.764, 4.028, 23.707], [4.662, 9.275, 23.276], [3.117, 9.342, 19.416], [0.663, 9.273, 21.7], [5.41, 2.133, 17.236], [7.732, 5.744, 19.173], [4.146, 2.971, 19.188], [0.706, 4.031, 23.65], [7.268, 7.496, 20.142], [3.25, 5.73, 18.421], [0.399, 4.058, 17.945], [3.191, 9.276, 21.888], [0.1, 1.557, 18.777], [3.45, 9.036, 17.493], [0.936, 4.859, 16.093], [8.442, 2.28, 21.888], [0.707, 0.529, 23.65], [7.328, 7.53, 22.179], [2.374, 5.84, 14.956], [3.515, 7.527, 23.703], [9.914, 9.279, 23.288], [2.983, 7.468, 16.311], [8.442, 9.282, 21.901], [3.187, 5.778, 21.887], [10.413, 10.293, 19.699], [0.67, 2.278, 21.695], [4.815, 0.146, 19.118], [7.137, 0.51, 20.132], [0.661, 5.782, 21.699], [3.194, 2.276, 21.894], [5.956, 4.034, 23.651], [6.116, 2.124, 19.359], [3.516, 0.526, 23.707], [6.678, 9.241, 19.234], [1.622, 0.648, 14.395], [4.27, 0.625, 15.016], [9.746, 6.279, 19.24], [7.329, 0.53, 22.184], [4.395, 8.347, 15.079], [8.44, 5.781, 21.898], [5.955, 7.524, 23.646], [4.41, 6.24, 19.915], [7.326, 4.031, 22.179], [4.63, 0.317, 16.958], [4.662, 2.278, 23.283], [2.3, 7.437, 20.088], [5.916, 2.284, 21.7], [0.975, 9.25, 18.474], [0.705, 7.53, 23.66], [5.916, 9.274, 21.694], [2.077, 4.027, 22.178], [2.078, 0.526, 22.18], [7.598, 7.201, 17.595], [9.759, 2.42, 13.989], [2.783, 2.264, 15.157], [4.617, 4.215, 17.298], [9.701, 7.721, 17.529], [2.61, 1.086, 17.209], [5.736, 5.489, 18.7], [8.097, 0.059, 16.019], [7.128, 5.692, 15.186], [1.002, 3.466, 14.68], [7.248, 9.06, 14.489], [7.713, 1.662, 17.972], [0.92, 10.319, 16.264], [6.361, 7.571, 15.782], [9.598, 9.219, 16.119], [1.231, 6.647, 17.329], [8.737, 0.477, 13.808], [9.866, 1.384, 16.138], [3.174, 9.665, 13.943], [4.815, 8.103, 19.563]]}, "structure_after_r2SCAN": {"cell_angstrom": [10.5, 10.5, 29.0], "elements": "Si O O O O O O Si O Si O O Si O Si Si O O O O O O O Si O Si Si Si O Si O O Si O Si O O O Si Si O O O O O O Si Si O O O O O O Si Si O O O O O Si Si O O O O Si O Si O Si Hf O O Hf O O Hf Hf Hf O O Hf O O Hf O O O O O O Hf Hf O O Hf O O O O O O O O Hf O O Hf O O Hf Hf O O Hf O O O O O O Hf O Hf O O O Hf O O O Hf Hf Hf Hf O O O O O Hf Hf O Lu Lu Lu Lu O O Lu O O O O Lu Lu O O O O Lu O", "tags": "11101010101011101001100101010110001111101001011000011100110100110100000121111222111222112121221211121112111222122122121122212111121221212121222211111111111111111111", "positions_angstrom": [[8.326, 5.245, 15.758], [1.99, 10.346, 11.387], [9.621, 6.245, 15.743], [4.388, 4.452, 6.173], [2.865, 7.852, 11.783], [7.135, 4.186, 6.106], [2.374, 2.503, 11.847], [8.097, 5.47, 6.481], [9.227, 3.867, 15.468], [2.338, 1.19, 5.917], [6.243, 1.118, 9.914], [5.652, 2.505, 7.55], [5.628, 7.521, 9.741], [7.042, 6.724, 9.894], [8.994, 4.61, 11.669], [0.326, 8.301, 8.542], [8.418, 8.747, 12.014], [5.387, 7.601, 8.15], [7.51, 8.94, 7.084], [6.726, 0.093, 12.244], [4.558, 6.15, 15.792], [2.685, 3.723, 7.885], [7.8, 0.941, 7.674], [1.528, 3.727, 11.073], [9.202, 10.196, 5.528], [5.754, 0.02, 11.02], [0.176, 9.542, 5.86], [3.46, 6.304, 11.574], [9.549, 5.746, 5.78], [2.964, 1.152, 11.134], [9.232, 6.241, 11.59], [5.148, 8.707, 5.889], [6.307, 1.23, 8.322], [0.181, 9.492, 7.474], [1.72, 8.759, 11.054], [4.198, 5.919, 12.946], [9.595, 8.133, 9.612], [4.503, 6.549, 10.376], [7.36, 5.26, 9.226], [5.132, 10.328, 6.145], [7.986, 4.318, 10.377], [1.743, 5.409, 5.945], [5.978, 4.854, 8.387], [2.413, 5.113, 11.118], [0.517, 6.892, 7.752], [3.304, 1.549, 9.603], [3.863, 5.425, 14.466], [0.481, 6.482, 6.178], [0.49, 7.967, 5.392], [2.345, 2.781, 5.46], [3.814, 0.568, 5.6], [5.603, 9.01, 10.409], [1.661, 8.571, 9.452], [0.05, 4.005, 11.577], [2.765, 4.144, 6.315], [6.256, 7.944, 6.82], [8.515, 3.818, 12.933], [7.964, 4.673, 17.286], [8.501, 5.274, 8.057], [4.337, 0.52, 11.713], [6.557, 0.323, 5.482], [7.849, 10.387, 6.413], [7.873, 9.843, 13.105], [0.4, 8.282, 11.802], [1.267, 0.123, 5.288], [1.185, 2.962, 9.651], [5.297, 0.058, 7.771], [2.272, 2.344, 8.63], [1.971, 1.234, 7.501], [5.749, 4.013, 6.996], [7.004, 6.656, 6.201], [9.45, 7.799, 11.242], [9.799, 2.413, 23.079], [6.254, 9.716, 17.005], [7.207, 3.941, 19.782], [1.056, 5.868, 19.076], [8.694, 9.578, 18.686], [3.401, 4.162, 23.505], [1.958, 7.66, 21.984], [4.549, 5.91, 23.072], [2.126, 2.582, 18.651], [4.211, 3.899, 14.704], [1.735, 8.768, 15.103], [9.797, 5.912, 23.087], [5.799, 5.911, 21.487], [5.841, 0.66, 23.453], [9.219, 2.867, 17.429], [2.424, 3.716, 16.816], [8.649, 7.663, 23.514], [1.784, 4.187, 19.893], [8.652, 0.669, 23.514], [2.031, 0.675, 19.856], [8.65, 4.161, 23.509], [4.548, 9.408, 23.077], [2.985, 9.448, 19.236], [0.548, 9.406, 21.502], [5.291, 2.235, 17.074], [7.636, 5.877, 18.959], [4.062, 3.064, 19.045], [0.592, 4.164, 23.452], [7.155, 7.62, 19.94], [3.143, 5.848, 18.254], [0.242, 4.276, 17.799], [3.076, 9.409, 21.69], [-0.029, 1.691, 18.635], [3.345, 9.136, 17.316], [0.776, 4.949, 15.892], [8.328, 2.414, 21.69], [0.592, 0.662, 23.452], [7.214, 7.662, 21.98], [2.326, 5.934, 14.804], [3.401, 7.66, 23.504], [9.8, 9.412, 23.089], [2.878, 7.561, 16.145], [8.327, 9.414, 21.703], [3.073, 5.911, 21.688], [10.248, 10.414, 19.529], [0.555, 2.411, 21.496], [4.722, 0.25, 18.95], [7.048, 0.651, 19.936], [0.547, 5.915, 21.5], [3.08, 2.409, 21.695], [5.842, 4.167, 23.452], [6.046, 2.252, 19.159], [3.401, 0.658, 23.508], [6.534, 9.371, 19.087], [1.485, 0.83, 14.242], [4.174, 0.716, 14.869], [9.635, 6.436, 19.056], [7.215, 0.664, 21.986], [4.303, 8.423, 14.871], [8.326, 5.914, 21.699], [5.841, 7.657, 23.448], [4.303, 6.363, 19.734], [7.212, 4.164, 21.98], [4.539, 0.407, 16.81], [4.548, 2.411, 23.084], [2.183, 7.572, 19.894], [5.802, 2.417, 21.502], [0.859, 9.394, 18.323], [0.591, 7.663, 23.462], [5.802, 9.407, 21.495], [1.963, 4.16, 21.979], [1.964, 0.66, 21.981], [7.522, 7.287, 17.38], [9.885, 2.434, 13.928], [2.736, 2.388, 15.066], [4.489, 4.318, 17.156], [9.639, 7.847, 17.349], [2.534, 1.182, 17.074], [5.629, 5.599, 18.535], [8.019, 0.188, 15.969], [7.116, 5.806, 14.924], [1.096, 3.622, 14.416], [7.22, 9.16, 14.406], [7.626, 1.811, 17.735], [0.849, 10.452, 16.128], [6.281, 7.657, 15.611], [9.544, 9.392, 16.003], [1.15, 6.762, 17.13], [8.776, 0.536, 13.697], [9.791, 1.552, 16.003], [3.082, 9.777, 13.81], [4.696, 8.222, 19.375]]}, "run_times": ["melt and quench of 2 cells with the learned potential PET-MAD, 64 runs (164 atoms): 2,737 to 4,659 s each on 4 vCPUs (AMD EPYC, Intel Xeon).", "r²SCAN relaxation, 128 runs (164 atoms): 130 to 1,307 s each on 16 vCPUs (AMD EPYC, Intel Xeon).", "HSE06 single point, 4 runs (164 atoms): 473 to 563 s each on 16 vCPUs (AMD EPYC)."]}